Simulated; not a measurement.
{"formula": "AuIrF6", "space_group": "P-1", "property": "electronic permittivity and Born charges", "method": {"name": "HSE06 perturbation theory, with the ions held, on the structure from r²SCAN, in its magnetic order", "program": "dft", "known_error": "In our tests of HSE06 on 15 magnetic insulators, beside four in which it gave no value or didn't finish, the electronic permittivity was typically 6% from the measured one, and no crystal's mean error was much over 10%, except in two compounds of Eu, whose values were 20 and 51% too high, but no tested crystal was made of layers or chains or had a moment on a 4d or 5d metal."}, "notes": ["The indices and the reflectance, at normal incidence, hold well below the gap and above the vibrations, and the polarisability is by Clausius and Mossotti's relation. A single permittivity is a mean over directions, and the single index and the reflectance follow from the mean electronic permittivity. The principal indices are listed lowest first, and the birefringence is their spread.", "Tensors have x along a and y in the plane of a and b, and a Born tensor is that of the atom at its site's listed position, with a row for each direction of the field. An element's sites are numbered in the structure's order.", "The structure's stability wasn't tested in HSE06.", "The values leave out spin–orbit coupling.", "The remaining notes are on the crystal's structure and ground state.", "The magnetic orders were compared without spin–orbit coupling, which is strong on Ir, and can change which is lowest.", "r²SCAN can choose the wrong magnetic order, or give one to a crystal that really has none."], "caution": "Some of these results are doubtful; see the notes after them.", "structure": {"cell": {"a": 5.052, "b": 4.972, "c": 5.492, "alpha": 106.83, "beta": 93.1, "gamma": 117.76}, "sites": [["Au", "1a", 0, 0, 0], ["Ir", "1f", 0.5, 0, 0.5], ["F", "2i", 0.14, 0.6125, 0.2839], ["F", "2i", 0.256, 0.1356, 0.7032], ["F", "2i", 0.4382, 0.1946, 0.2529]], "relaxed_in": "r²SCAN", "starting_structure": "a calculated one from the Alexandria database"}, "values": {"electronic_permittivity": 3.88, "refractive_index": 1.97, "principal_refractive_indices": [1.641, 2.073, 2.155], "birefringence": 0.513, "reflectance_below_the_gap": 0.107, "electronic_polarisability_Å3_per_formula_unit": 13.3, "electronic_permittivity_tensor": [[4.35, 0.12, 0.18], [0.12, 2.84, -0.47], [0.18, -0.47, 4.44]], "born_charges_e": [{"site": "Au", "mean": 2.75, "tensor": [[3.24, 0.62, 0.13], [0.08, 1.83, -0.34], [0.2, -0.38, 3.19]]}, {"site": "Ir", "mean": 3.38, "tensor": [[3.8, -0.62, 0.13], [0.78, 3.05, 0.65], [-0.66, 0.79, 3.28]]}, {"site": "F1", "mean": -1.02, "tensor": [[-0.75, -0.33, -0.25], [-0.37, -1.31, -0.76], [-0.26, -0.68, -1.0]]}, {"site": "F2", "mean": -1.1, "tensor": [[-1.75, -0.08, 0.9], [-0.36, -0.4, 0.18], [1.19, 0, -1.13]]}, {"site": "F3", "mean": -0.95, "tensor": [[-1.02, 0.41, -0.78], [0.3, -0.73, 0.42], [-0.71, 0.48, -1.1]]}]}, "ground_state": {"method": "r²SCAN", "program": "dft", "energy_above_hull_meV_per_atom": 31, "magnetic_order": "ferromagnetic"}, "notes_on_the_results": {"notes": ["Light that passes straight through the layers has indices of 2.071 and 2.143, which differ by 0.072.", "Where the gap without exact exchange is narrow or closed, as it is here, HSE06's electronic permittivity can be far off.", "The remaining notes are on the crystal's structure and ground state.", "Without a U, the gap in r²SCAN of a compound with moments on an open d shell can be several times too narrow."]}, "run_times": {"this_property": ["HSE06 single point (8 atoms, 80 k-points, spin-polarised): 40 s on 16 vCPUs (AMD EPYC).", "HSE06 DFPT permittivity and Born charges with their ground state (8 atoms, 80 k-points, further k-points of its own for the field's response, spin-polarised): 8.1 min on 32 vCPUs (AMD EPYC).", "Together these used 4.5 vCPU-hours."]}}